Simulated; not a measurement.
{"formula": "MnBi", "space_group": "P6_3/mmc", "property": "plasma frequency and Fermi velocity", "method": {"name": "r²SCAN", "program": "The DFT code and BoltzTraP2 26.3.1", "known_error": "In our tests on 28 metals, its plasma frequencies missed the measured ones by 13% in the median and were mostly too high, most of all in the magnets Fe and FeSn, at 1.7 and 2.6 times the measured."}, "notes": ["BoltzTraP2 interpolated the bands from 7282 irreducible k-points. The sums over the Fermi surface are at 300 K, without spin–orbit coupling. The plasma frequency is Drude's, unscreened. All electrons are taken to have one mean free path λ, which isn't calculated. Correlations that make electrons heavier are left out.", "These are the figures of the magnetic order that is given, and can change much with that order.", "The remaining notes are on the crystal's structure and ground state.", "r²SCAN can give a metal moments that are too large, or that the real one lacks, and can choose the wrong order.", "r²SCAN's large moments on Mn made several metals' volumes over 5% too large in our tests."], "values": {"plasma_frequency_eV": 5.19, "rms_fermi_velocity_1e5_m_per_s": 8.17, "resistivity_times_mean_free_path_1e-16_ohm_m2": 16.7, "lowest_plasma_frequency_eV": 5.17, "highest_plasma_frequency_eV": 5.23, "resistivity_times_mean_free_path_along_best_axis_1e-16_ohm_m2": 15.7, "resistivity_times_mean_free_path_along_worst_axis_1e-16_ohm_m2": 17.2, "spin_polarisation_of_current_percent": 83}, "structure": {"cell": {"a": 4.305, "c": 6.062}, "sites": [["Mn", "2a", 0, 0, 0], ["Bi", "2c", "1/3", "2/3", 0.25]], "relaxed_in": "r²SCAN", "starting_structure": "a measured one from the Crystallography Open Database"}, "ground_state": {"method": "r²SCAN", "program": "dft", "energy_above_hull_meV_per_atom": 0, "magnetic_order": "ferromagnetic"}, "notes_on_the_results": {"notes": ["The plasma frequency is 5.17 eV in the ab plane and 5.23 along c, with a root mean square of 5.19.", "The resistivity times λ is 17.2 × 10⁻¹⁶ Ω m² in the ab plane and 15.7 along c, with a harmonic mean of 16.7.", "The mean plasma frequency is 4.96 eV for the majority spin and 1.51 eV for the minority spin, which add in squares. In these sums the two spins have 0.24 and 0.14 states per eV and atom, with root-mean-square velocities of 9.85 and 3.90 × 10⁵ m/s. With one relaxation time, the current's spin polarisation is 83%, in favour of the majority spin."]}, "run_times": {"this_property": ["r²SCAN single point with band energies, 19 runs (4 atoms, 2,816 k-points, spin-polarised): from 9 s (bands at 80 k-points) to 24 s (bands at 1,041 k-points) on 16 vCPUs (AMD EPYC), summing to 5.3 min.", "BoltzTraP2, band interpolation and Boltzmann transport, 5 runs (4 atoms, 9 bands): from 15 s (384 irreducible k-points) to 82 s (2,704 irreducible k-points) on 4 vCPUs (AMD EPYC), summing to 2.6 min.", "BoltzTraP2, band interpolation and Boltzmann transport (4 atoms, 9 bands, 7,282 irreducible k-points): 7.8 min on 32 vCPUs (AMD EPYC).", "Together these used 5.7 vCPU-hours."]}}